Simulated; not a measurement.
{"formula": "EuY2Se4", "space_group": "Pnma", "property": "effective masses", "method": {"name": "r²SCAN+rVV10 without spin–orbit coupling or phonons, as the bare bands' conductivity masses, averaged over each edge's carriers at 300 K", "program": "The DFT code and BoltzTraP2 26.3.1", "known_error": "We have no test on magnets or on bands as narrow as its holes', whose masses depend strongly on the functional, and whose real carriers often hop as small polarons."}, "notes": ["A carrier's mass is the harmonic mean over directions.", "The distance to the next band is the least at one k-point, among the states within 0.1 eV of the edge.", "Spin–orbit coupling on its heavy atoms can change the masses markedly.", "The moments are held in their order, which a real crystal may have lost at 300 K. Another order, even of nearly the same energy, can halve or double a heavy mass.", "Values are capped at 50 mₑ. A heavier mass is only rough, and the interpolation's noise can make it far too light.", "r²SCAN+rVV10 puts europium's filled 4f states too high, so the holes here may be theirs where a real crystal's aren't.", "The remaining notes are on the crystal's structure and ground state.", "r²SCAN can make the volume of a compound of divalent Eu 5% too small.", "r²SCAN puts europium's filled 4f states too high, so the real gap may be much wider than r²SCAN's.", "r²SCAN+rVV10 can choose the wrong magnetic order, or give one to a crystal that really has none."], "caution": "Some of these results are doubtful; see the notes after them.", "values": {"electron_mass_mₑ": 0.59, "electron_masses_by_direction_mₑ": {"along b": 0.33, "along c": 0.74, "along a": 1.5}, "electron_density_of_states_mass_mₑ": 0.7, "effective_density_of_conduction_states_at_300_K_per_cm3": 1.5e+19, "conduction_bottom_at": "Γ", "distance_to_the_next_conduction_band_of_its_spin_eV": 0.23, "hole_mass_mₑ": "over 50", "hole_masses_by_direction_mₑ": {"along b": "over 50", "along c": "over 50", "along a": "over 50"}, "hole_density_of_states_mass_mₑ": 43, "effective_density_of_valence_states_at_300_K_per_cm3": 7.1e+21, "valence_top_at": "Γ", "distance_to_the_next_valence_band_of_its_spin_eV": 0.0}, "structure": {"cell": {"a": 12.409, "b": 4.105, "c": 14.817}, "sites": [["Eu", "4c", 0.2419, 0.25, 0.1645], ["Y", "4c", 0.0656, 0.25, 0.3893], ["Y", "4c", 0.0832, 0.25, 0.9021], ["Se", "4c", 0.091, 0.25, 0.5793], ["Se", "4c", 0.2933, 0.25, 0.8223], ["Se", "4c", 0.3668, 0.25, 0.5312], ["Se", "4c", 0.475, 0.25, 0.2845]], "relaxed_in": "r²SCAN+rVV10", "starting_structure": "a calculated one from the Materials Project"}, "ground_state": {"method": "r²SCAN+rVV10", "program": "dft", "energy_above_hull_meV_per_atom": 0, "magnetic_order": "antiferromagnetic", "kind_of_order_is_decided_in_this_method": false}, "notes_on_the_results": {"notes": ["Holes, whose edge lies at Γ: 110 mₑ along b, 1100 along c and 2300 along a, with a harmonic mean of 300. Their density-of-states mass, with all bands and valleys, is 43.0 mₑ. Two bands of one spin meet at the edge, to within 5 meV.", "The gap of these bands, 0.21 eV, is well under HSE06's, 1.74, so their edges may be other states than the real ones, or have other shapes.", "The remaining notes are on the crystal's structure and ground state.", "Learned potentials relaxed some other structures of this formula and put them higher, and DFT didn't calculate them, so one may still be lower.", "The magnetic order is undecided, since the lowest states are too close to rank with confidence."]}, "run_times": {"this_property": ["r²SCAN+rVV10 single point with band energies, 7 runs (28 atoms, 60 k-points, spin-polarised): from 55 s (bands at 1 k-point) to 9.2 min (bands at 320 k-points) on 16 vCPUs (AMD EPYC), summing to 32 min.", "BoltzTraP2, band interpolation and Boltzmann transport (28 atoms, 36 bands, 324 irreducible k-points): 13 s on 4 vCPUs (AMD EPYC).", "Together these used 8.5 vCPU-hours."]}}